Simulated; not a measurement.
{"formula": "Cu3NiBr8", "space_group": "C2/m", "property": "relaxed structure and formation energy", "method": {"name": "r²SCAN+U+rVV10 (U = 2.4 eV on Ni)", "program": "dft", "known_error": "On oxides and halides with a U in our tests, it missed measured formation enthalpies by 0.03 eV per atom and volumes by 2% on average. Its competing phases and elements may have used any of our builds. Put on one zero, their energies agreed within 0.13 meV per atom in nine of ten, but about one magnetic run in fifty ended in another state."}, "notes": ["A learned potential took the relaxation's first steps, and DFT finished it. No distortion of lower symmetry was looked for, except any that an order of spins or orbitals brings, so the crystal may be unstable against one.", "The hull is built from a list of measured and predicted phases of these elements, in the same method. Most of those were relaxed by a learned potential and then loosely by DFT, which in a few left the potential's cell as it was.", "The energies of the metals with a U, and of O₂, F₂ and Cl₂, each have a shift that is fitted to measured formation enthalpies.", "A label such as Cu1 counts that element's sites, in the structure's order.", "The formation energy is relative to fcc Cu, Ni's fitted energy and solid Br₂.", "Our list of phases has no other structure of this formula, so none was compared.", "r²SCAN binds monovalent Cu in halides too weakly against divalent Cu and the metal, by 0.3 to 0.5 eV for each Cu atom in our tests against measurement. So it makes the real CuCl, CuBr and CuI unstable, and halides with less Cu too stable.", "Its gap is called direct or indirect in the zone of the magnetic cell, which is twice as large as the crystal's primitive cell and folds its bands.", "r²SCAN+U+rVV10 can choose the wrong magnetic order, or give one to a crystal that really has none."], "caution": "Some of these results are doubtful; see the notes after them.", "values": {"formation_energy_eV_per_atom": -0.467, "energy_above_hull_meV_per_atom": 16, "band_gap_eV": 0.5, "gap_is_direct": true, "least_direct_gap_eV": 0.5, "density_g_per_cm3": 5.06, "volume_Å3_per_atom": 24.31, "magnetic_order": "antiferromagnetic", "kind_of_order_is_decided_in_this_method": true, "net_moment_μB_per_formula_unit": 0.0, "dimensions_of_bonding": 2, "is_polar": false, "nearest_neighbours_Å": {"Cu–Br": 2.42, "Ni–Br": 2.49}, "neighbours": {"Cu1": "6 Br (4 at 2.43 and 2 at 2.99 Å) [CuBr₆ octahedron, uneven bonds]", "Cu2": "6 Br (2 at 2.42, 2 at 2.47 and 2 at 2.95 Å) [CuBr₆ octahedron, uneven bonds, angles 85 to 95°]", "Ni": "6 Br (4 at 2.49 and 2 at 2.71 Å) [NiBr₆ octahedron]", "Br1": "3 Cu (2 at 2.42 and 1 at 2.99 Å, the nearest two 93° apart)", "Br2": "2 Cu at 2.47 Å and 1 Ni at 2.71 Å", "Br3": "2 Cu at 2.43 and 2.95 Å and 1 Ni at 2.49 Å"}, "shortest_distances_of_other_pairs_Å": {"Cu–Cu": 3.52, "Cu–Ni": 3.52}, "lowest_mixture_of_other_formulas": [{"formula": "CuBr2", "space_group": "C2/m", "share_of_atoms": 0.75, "formation_energy_eV_per_atom": -0.422, "structure_is_from": "the Materials Project"}, {"formula": "NiBr2", "space_group": "R-3m", "share_of_atoms": 0.25, "formation_energy_eV_per_atom": -0.666, "structure_is_from": "the Materials Project"}], "energy_above_that_mixture_meV_per_atom": 16}, "structure": {"cell": {"a": 13.611, "b": 7.047, "c": 7.176, "beta": 122.03}, "sites": [["Cu", "2a", 0, 0, 0], ["Cu", "4e", 0.25, 0.25, 0], ["Ni", "2b", 0, 0.5, 0], ["Br", "4i", 0.2585, 0, 0.2397], ["Br", "4i", 0.2654, 0, 0.7764], ["Br", "8j", 0.0052, 0.2435, 0.2447]], "relaxed_in": "r²SCAN+U+rVV10 (U = 2.4 eV on Ni)", "before_relaxation": {"source": "a calculated one from the Alexandria database", "space_group": "C2/m", "cell": {"a": 14.27, "b": 7.086, "c": 7.494, "beta": 118.33}, "sites": [["Cu", "2a", 0, 0, 0], ["Cu", "4e", 0.25, 0.25, 0], ["Ni", "2b", 0, 0.5, 0], ["Br", "4i", 0.2509, 0, 0.2221], ["Br", "4i", 0.286, 0, 0.8039], ["Br", "8j", 0.0003, 0.2461, 0.2275]]}}, "notes_on_the_results": {"notes": ["Through its 6 Br, each Cu shares edges with 4 Cu and 2 Ni. Through its 6 Br, Ni shares edges with 6 Cu.", "The strongest bonds, judged by their lengths, form layers, and the shortest contact between those is Br–Br at 3.74 Å.", "In its magnetic order, a distortion shifts atoms by up to 0.01 Å, which is averaged out in the structure that is given. Before that averaging, Cu2 has 6 Br (4 at 2.42 to 2.47 and 2 at 2.94 to 2.96 Å).", "Occupations of the d shells' natural orbitals, out of 1 for each spin, with U = 2.4 eV on Ni: Ni, majority 1.00 × 5 and minority 1.00 × 3, 0.25, 0.15.", "The crystal has moments on Cu, which has no U, and in our tests on such compounds the gap in r²SCAN+U+rVV10 was typically a third of HSE06's."]}, "run_times": {"relaxation_and_ground_state": ["The learned potential PET-OMat, first guess at the structure, which DFT may not use (12 atoms): 8 s on 4 vCPUs (Intel Xeon).", "r²SCAN+U+rVV10 single point, 7 runs (12 atoms): from 12 s (48 k-points, light settings) to 20 s (48 k-points, spin-polarised, light settings) on 4 vCPUs (Intel Xeon), summing to 1.9 min.", "r²SCAN+U+rVV10 single point, 18 runs (spin-polarised): from 6 s (12 atoms, 60 k-points, light settings) to 50 s (24 atoms, 24 k-points, light settings) on 16 vCPUs (Intel Xeon), summing to 6.2 min.", "r²SCAN+U+rVV10 search for the lowest filling of the orbitals (12 atoms, 8 k-points, spin-polarised, light settings): 2.0 min on 4 vCPUs (Intel Xeon).", "r²SCAN+U+rVV10 relaxation, 5 runs (spin-polarised): from 16 s (12 atoms, 135 k-points, 2 steps) to 2.0 min (24 atoms, 64 k-points, 2 steps) on 16 vCPUs (Intel Xeon), summing to 4.8 min.", "r²SCAN+U+rVV10 single point with band energies, 2 runs (24 atoms, 64 k-points, spin-polarised): 2.3 min (bands at 40 k-points) and 5.2 min (bands at 154 k-points) on 16 vCPUs (Intel Xeon).", "Together these used 5.2 vCPU-hours."]}}